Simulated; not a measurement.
{"formula": "Li4GeS4", "space_group": "Pnma", "property": "relaxed structure and ground state", "method": {"name": "RPBE", "program": "dft", "in_general": "The crystal is relaxed with density functional theory in a plane-wave PAW code, using RPBE, a GGA functional, with spin. DFT starts from a learned potential's guess (PET-MAD or PET-OMat) where that lies near the starting structure, and from the starting structure too where the guess goes far. A few collinear magnetic orders are tried wherever a moment survives, and the relaxation keeps the starting symmetry unless such an order lowers it. All this is at 0 K, for perfectly ordered crystals, without zero-point energy, spin–orbit coupling, a Hubbard U or long-range dispersion forces."}, "structure": {"cell": {"a": 14.293, "b": 7.909, "c": 6.333}, "sites": [["Li", "4a", 0, 0, 0], ["Li", "4c", 0.0853, 0.25, 0.3717], ["Li", "8d", 0.1784, 0.5038, 0.8119], ["Ge", "4c", 0.4108, 0.25, 0.8466], ["S", "4c", 0.0618, 0.25, 0.7681], ["S", "4c", 0.4122, 0.25, 0.2013], ["S", "8d", 0.1554, 0.5143, 0.2145]], "relaxed_in": "RPBE", "starting_structure": "a measured one from the Crystallography Open Database", "before_relaxation": {"space_group": "Pnma", "cell": {"a": 14.034, "b": 7.755, "c": 6.15}, "sites": [["Li", "4a", 0, 0, 0], ["Li", "4c", 0.0873, 0.25, 0.3685], ["Li", "8d", 0.1768, 0.5027, 0.8003], ["Ge", "4c", 0.4108, 0.25, 0.8506], ["S", "4c", 0.061, 0.25, 0.7685], ["S", "4c", 0.4129, 0.25, 0.2034], ["S", "8d", 0.1572, 0.5149, 0.2242]]}}, "values": {"volume_Å3_per_atom": 19.89, "density_g_per_cm3": 2.12, "formation_energy_eV_per_atom": -1.033, "band_gap_eV": 2.58, "least_direct_gap_eV": 2.67, "magnetic_order": "none"}, "measured": ["Measured at an unlisted temperature: a = 14.034 Å, b = 7.755 Å and c = 6.150 Å (Solid State Ionics 154, 789, 2002; COD 1531922). The relaxed volume is 7.0% larger. In the measured cell, the relaxed fractional coordinates put every atom within 0.08 Å of its measured place."], "notes_on_the_results": {"notes": ["Relaxed Li₄GeS₄: space group Pnma, 36 atoms in the primitive cell, 19.89 Å³ per atom, 2.12 g/cm³", "Neighbours: Li1 has 6 S (2 at 2.61, 2 at 2.62 and 2 at 3.01 Å) and 2 Li at 2.81 Å [LiS₆ octahedron, uneven bonds, angles 87 to 93°]. Li2 and Li3 have 4 S at 2.44 to 2.62 Å [LiS₄, with angles of 93 to 123°]. Ge has 4 S (3 at 2.25 and 1 at 2.28 Å) [GeS₄ tetrahedron]. S1 has 1 Ge at 2.28 Å and 5 Li (1 at 2.53 and 4 at 2.62 Å). S2 has 1 Ge at 2.25 Å and 5 Li (2 at 2.44, 1 at 2.52 and 2 at 3.01 Å). S3 has 1 Ge at 2.25 Å and 4 Li at 2.46 to 2.61 Å. The shortest Li–Ge distance is 3.07 Å.", "Formation energy: −1.033 eV per atom, from bcc Li (space group Im-3m), Ge (space group Fd-3m) and orthorhombic S₈ (space group Fddd).", "Magnetism: no moments survive from a start with parallel spins.", "Band gap (RPBE): 2.58 eV, indirect, from Γ to a point near k = (0, 0, 0.33). The least direct gap is 2.67 eV, at a point near k = (0, 0, 0.36). Here k is in the reciprocal axes of the conventional cell."]}, "run_times": {"this_calculation": ["The learned potential PET-MAD, first guess at the structure, which DFT may not use (36 atoms): 14 s on 4 vCPUs (Intel Xeon).", "RPBE single point (36 atoms, 18 k-points, spin-polarised): 29 s on 4 vCPUs (AMD EPYC).", "RPBE single point (36 atoms, 60 k-points): 7 s on 16 vCPUs (AMD EPYC).", "RPBE relaxation (36 atoms, 18 k-points, 6 steps): 7 s on 16 vCPUs (AMD EPYC).", "RPBE single point with band energies, 2 runs (36 atoms, 18 k-points): 9 s (bands at 36 k-points) and 15 s (bands at 12 k-points) on 16 vCPUs.", "Together these used 13 vCPU-minutes."]}}